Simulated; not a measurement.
{"formula": "PtRhO4", "space_group": "P2/m", "property": "magnetocrystalline anisotropy and orbital moments", "method": {"name": "r²SCAN with spin–orbit coupling, by second variation with a local stand-in for r²SCAN's exchange–correlation kernel in the spins' response", "program": "dft", "known_error": "On 20 ferromagnetic metals in our tests, given their measured structures and orders, it had the measured easy direction for 15 and the anisotropy constant within a factor of two for 10, but another order can reverse its sign."}, "notes": ["These values belong to the calculated collinear order, which may well not be the real one, and another order would have others.", "The finest k-mesh has 4,608 points, with 48 empty bands and a smearing of 0.1 eV.", "An element's sites are numbered as they come in the structure.", "The remaining notes are on the crystal's structure and ground state.", "Without a U, r²SCAN can turn an insulating oxide or halide with moments into a metal.", "The magnetic orders were compared without spin–orbit coupling, which is strong on Rh, and can change which is lowest.", "r²SCAN can give a metal moments that are too large, or that the real one lacks, and can choose the wrong order."], "caution": "The crystal's structure or ground state is in some doubt; see the notes after the results.", "structure": {"cell": {"a": 4.426, "b": 3.119, "c": 4.594, "beta": 90.11}, "sites": [["Pt", "1a", 0, 0, 0], ["Rh", "1h", 0.5, 0.5, 0.5], ["O", "2m", 0.2817, 0, 0.3341], ["O", "2n", 0.2238, 0.5, 0.836]], "relaxed_in": "r²SCAN", "starting_structure": "a calculated one from the Open Quantum Materials Database"}, "values": {"anisotropy_constant_MJ_per_m3": null}, "ground_state": {"method": "r²SCAN", "program": "dft", "energy_above_hull_meV_per_atom": 11, "magnetic_order": "ferromagnetic", "kind_of_order_is_decided_in_this_method": false}, "notes_on_the_results": {"notes": ["None of the figures below is given as a value, since it is an oxide or a halide that comes out as a metal, which is often false and then spoils the anisotropy.", "Spin–orbit coupling is added to the collinear state by second variation. In r²SCAN the spin moments within atomic spheres are Pt 0.10, Rh 0.37, O1 0.13, O2 0.07 μB. The net spin moment gives μ₀M = 0.18 T.", "The easiest direction comes out as [1 0 −0.30]. Spins along b cost 2.03 meV per magnetic atom more, and along [103], the hardest, 2.14. The barrier between the first two is K = 5.14 MJ/m³, to within about 0.82 from the k-points and their smearing.", "Orbital moments within atomic spheres, in second variation, with the spins along [1 0 −0.30] and then along b, and positive where parallel to the atom's spin: Pt 0.007 and 0.011; Rh 0.061 and 0.072; O1 0.001 and 0.009; O2 0.005 and 0.005 μB.", "The remaining notes are on the crystal's structure and ground state.", "The magnetic order is undecided, since the lowest states are too close to rank with confidence."]}, "run_times": {"this_property": ["r²SCAN single point with force-theorem magnetic anisotropy, 2 runs (6 atoms, 576 k-points, spin-polarised): 24 s and 99 s (4,608-point k-mesh for the non-self-consistent bands) on 16 vCPUs.", "pymatgen, Ewald sums of magnetic dipoles: 1 s on 4 vCPUs (Intel Xeon).", "Together these used 33 vCPU-minutes."]}}